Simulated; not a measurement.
{"formula": "Ca2PdPt4Sn3", "space_group": "P-4m2", "property": "band gap", "method": {"name": "HSE06, without phonons or spin–orbit coupling", "program": "dft", "known_error": "In our tests HSE06 closed several narrow gaps, of up to 0.3 eV, and an optical one of 0.75 eV. A zero can also be false where the real crystal has a lower symmetry."}, "structure": {"cell": {"a": 4.114, "c": 12.309}, "sites": [["Ca", "2g", 0, 0.5, 0.2241], ["Pd", "1a", 0, 0, 0], ["Pt", "1c", 0.5, 0.5, 0.5], ["Pt", "1d", 0, 0, 0.5], ["Pt", "2g", 0, 0.5, 0.8478], ["Sn", "1b", 0.5, 0.5, 0], ["Sn", "2g", 0, 0.5, 0.6378]], "relaxed_in": "r²SCAN", "starting_structure": "a calculated one from the Alexandria database"}, "values": {"band_gap_eV": 0.0, "band_gap_with_spin_orbit_eV": null}, "ground_state": {"method": "r²SCAN", "program": "dft", "energy_above_hull_meV_per_atom": 74, "band_gap_eV": 0.0, "band_gap_with_spin_orbit_eV": 0.0, "magnetic_order": "none"}, "notes_on_the_results": {"notes": ["HSE06 with spin–orbit coupling wasn't run, since so plain a metal would have no gap with it either."]}, "run_times": {"this_property": ["HSE06 single point with band energies (10 atoms, 147 k-points, bands at 9 k-points): 53 s on 16 vCPUs (AMD EPYC)."]}}